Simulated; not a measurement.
{"step": "Ru(OH)* → RuO* + H*", "face": "RuAl(100)", "about": "Part of a network of reactions for the thermal atomic layer deposition of RuAl on itself. The slab was cut from the crystal at rev-vdW-DF2's lattice (a = 2.993 Å), and is 8.8 Å thick, with its lowest 57% of atoms held and Al outermost. In rev-vdW-DF2 it had the lowest surface energy of 8 endings of 5 low-index faces that aren't polar, each in its smallest cell, at chemical potentials midway between those of the film's equilibria with its two neighbouring solids. In rev-vdW-DF2's tests of this slab with Cl, CO and an adatom, a finer k-mesh than the energies' moved an energy of adsorption by up to 0.02 eV (0.9%), a wider cell (where the site was the same) by 0.02 eV (0.9%), and more held layers by 0.02 eV (1.2%), where the percentages are of those energies' mean size.", "method": "Plane-wave PAW DFT in our DFT code. rev-vdW-DF2 made the structures and vibrations, from starts that learned potentials proposed, and r²SCAN+rVV10, optB88-vdW and RPBE are single points on those structures. optB88-vdW is close kin to rev-vdW-DF2, so their agreement shows little, and RPBE has no dispersion, so it binds large fragments too weakly. A star marks what is adsorbed. Each fragment is alone in its cell on a clean face, where a film that grows is crowded and rough. Energies are electronic, with no zero-point energy unless they say so. The slab is Al48Ru36, with its lowest 48 atoms held, in a cell of 1.07 nm² by 25 Å, with a dipole correction. Its k-mesh is 2×2 shifted for structures and 3×3 for energies, which are extrapolated from a Gaussian smearing of 0.2 eV. Each energy had a search for lower electronic states. rev-vdW-DF2's also tested for a magnet, and the other methods have spin only where it found one. Wavenumbers are with the slab held still, so by the reduced mass the stretch of a bond to one of its atoms is too low, by up to about half where that atom is much the lighter. Reactants and products are each at their lowest found, and apart, from runs that aren't among those timed here. Atoms count as bonded within 1.22 times the sum of their covalent radii plus 0.1 Å, and hollows of different stacking aren't told apart.", "search": "The learned potential PET-MAD began 18 scans and 40 guesses with the bonds half made, and refined the lowest, which it also tried at 24 other places. Another learned potential climbed from 32 copies of the lowest tops. DFT tried 2 of the lowest paths, and a lower one may exist. Moves between sites and conformers are taken to be faster than the step. One calculator jumped between all these structures, which is the likely cause of any warning on its trajectory's energy.", "known_errors": ["Against 15 barriers of small molecules on Ru, Rh, Ir and NiAl, derived from measurements (three are those of functionals that match molecular beams, one of them RPBE), the mean absolute error was 0.41 eV (46% of the mean size) in rev-vdW-DF2, 0.50 (55%) in r²SCAN+rVV10, 0.35 (39%) in optB88-vdW and 0.16 (18%) in RPBE. On average rev-vdW-DF2 put the 7 from the gas 0.56 eV (77%) too low, the 5 splittings on the surface 0.29 eV (31%) too low and the 3 recombinations 0.28 eV (22%) too high. In rev-vdW-DF2, 29 differences between them of over 0.2 eV (0.87 on average) were 58% off, and 86% had the right sign. So rev-vdW-DF2 missed our pass mark (0.2 eV and 25%, with differences under 50% off and 85% right in sign). RPBE met it. Trends between faces are barely tested. No measured case had a halogen, a precursor or a large ligand, or was on Mo or a silicide.", "In all 26 whole reactions that were checked against tabulated enthalpies (of metal halides, carbonyls and RuO₄), all four methods put the way from the gaseous precursor to the film too far uphill, by a mean 1.6 to 1.9 eV a molecule (47% to 57% of the mean size). Their spread doesn't show this error, and how it's shared among the steps is unknown.", "A random 162 steps were searched again on PET-MAD alone, about three times as hard and from another seed. In rev-vdW-DF2 its top was over 0.1 eV lower (about 14% of a typical barrier) in 24, and that much higher in 11. Only 10 of the lower ones were converged saddles that lead to the products, and those were at most 0.5 eV lower.", "As a test of the program alone, VASP made r²SCAN+rVV10 single points on the same structures for 1099 steps of smaller fragments without spin. Its barriers differed from our DFT code's by a mean 0.004 eV (0.6% of their mean size), and by at most 0.03."], "outcome": "The top is a saddle that was converged on DFT's forces, with a negative curvature along its mode. DFT relaxations from its two sides gave the structures before and after it. Those could stop at 0.05 eV/Å, so either may be a shelf and no true minimum.", "top_above_the_reactants_eV": {"rev-vdW-DF2": 1.03, "r²SCAN+rVV10": 0.95, "optB88-vdW": 1.08, "RPBE": 1.34, "range": "0.39 eV, 35% of their mean size (0.13 eV without RPBE)"}, "reaction_energy_eV": {"rev-vdW-DF2": 0.04, "r²SCAN+rVV10": 0.07, "optB88-vdW": -0.09, "RPBE": 0.29, "range": "0.38 eV, 310% of their mean size (0.16 eV without RPBE)", "signs": "differ"}, "rates": {"about": "By transition-state theory, at kT/h over the highest in free energy of the top and the two sides, with no tunnelling, diffusion or count of equivalent paths. Where two fragments meet, a constant is per site, and is to be multiplied by both coverages. The adsorbate's atoms vibrate harmonically on a rigid slab, with imaginary modes and those under 50 cm⁻¹ raised to that, which understates the entropy of what is loosely bound.", "°C": [200, 300, 400], "forward": {"rev-vdW-DF2_zero_point_change_to_the_top_eV": -0.13, "rev-vdW-DF2_prefactor_over_the_top_at_300_°C_per_s": "3.0e+11", "log10_rate_constant_per_s": {"rev-vdW-DF2": [1.8, 3.5, 4.7], "r²SCAN+rVV10": [2.7, 4.2, 5.3], "optB88-vdW": [1.3, 3.1, 4.3], "RPBE": [-1.4, 0.8, 2.4], "range": [4.1, 3.4, 2.9], "range_without_RPBE": [1.4, 1.1, 1.0]}}, "backward": {"rev-vdW-DF2_zero_point_change_to_the_top_eV": -0.05, "rev-vdW-DF2_prefactor_over_the_top_at_300_°C_per_s": "9.1e+12", "log10_rate_constant_per_s": {"rev-vdW-DF2": [2.8, 4.6, 5.9], "r²SCAN+rVV10": [4.0, 5.6, 6.7], "optB88-vdW": [1.0, 3.1, 4.6], "RPBE": [2.3, 4.2, 5.5], "range": [3.0, 2.5, 2.1], "range_without_RPBE": [3.0, 2.5, 2.1]}}}, "in_rev-vdW-DF2": {"apart": {"Ru(OH)*": "Ru to 4 Al and 1 Ru", "RuO*": "Ru to 4 Al and 1 Ru; O to 2 Al", "H*": "H to 1 Al"}, "along_the_path": {"before": {"eV_against_the_top_on_the_structures_mesh": -0.95, "parting_O2–H3_Å": 0.97, "bonded": "Ru to 4 Al and 1 Ru; O to 1 Al"}, "top": {"eV_against_the_top_on_the_structures_mesh": 0.0, "parting_O2–H3_Å": 1.36, "bonded": "Ru to 4 Al and 1 Ru; O to 1 Al; H to 1 Al and 1 Ru"}, "after": {"eV_against_the_top_on_the_structures_mesh": -0.63, "parting_O2–H3_Å": 2.39, "bonded": "Ru to 4 Al and 1 Ru; O to 1 Al; H to 1 Ru"}}, "at_the_top": {"bonds_to_the_slab_Å": {"Ru1–Al(s)": [2.41, 2.46, 2.58, 2.59], "Ru1–Ru(s)": [2.88], "O2–Al(s)": [1.86], "H3–Al(s)": [1.98], "H3–Ru(s)": [2.0]}, "own_bonds_Å": {"Ru1–O2": 2.02}, "bader_charge_e": -2.36, "bader_charges_e": {"Ru1": -1.21, "O2": -1.19, "H3": 0.05}, "work_function_eV": {"clean": 3.36, "with_it": 3.89}, "d_band_centre_of_the_bonded_atoms_when_clean_eV": -1.24, "largest_move_of_a_slab_atom_Å": 0.18, "wavenumbers_cm-1": "1369i 117 150 166 217 384 519 891 1049", "structure_Å": "Ru1 0.00 0.00 1.49; O2 -1.28 1.54 1.72; H3 -2.28 1.61 0.80; Ru(s) -0.15 0.08 -1.38; Al(s) -0.49 2.16 0.15; Al(s) 1.89 0.55 0.09; Al(s) -2.12 -0.42 0.06; Al(s) 0.16 -2.03 0.12; Ru(s) -2.65 1.72 -1.16"}}, "run_times": ["a search for a fragment's poses with the learned potential PET-MAD (87 atoms): 122 s on 16 vCPUs (AMD EPYC).", "a search for a step's saddles with the learned potential PET-MAD (87 atoms): 1,029 s on 16 vCPUs (AMD EPYC).", "rev-vdW-DF2 search for a saddle and its ends in our DFT code, with the learned potential PET-MAD choosing the steps (87 atoms): 764 s on 16 vCPUs (AMD EPYC).", "rev-vdW-DF2 relaxation of a slab in our DFT code (84 atoms): 28 s on 16 vCPUs (AMD EPYC).", "rev-vdW-DF2 single point on a slab in our DFT code, with a search for lower electronic states, 3 runs (84 to 87 atoms): 19 to 415 s each on 16 vCPUs (AMD EPYC).", "r²SCAN+rVV10 single point on a slab in our DFT code, with a search for lower electronic states, 2 runs (84 to 87 atoms): 89 to 204 s each on 16 vCPUs (AMD EPYC).", "optB88-vdW single point on a slab in our DFT code, with a search for lower electronic states, 2 runs (84 to 87 atoms): 42 to 58 s each on 16 vCPUs (AMD EPYC).", "RPBE single point on a slab in our DFT code, with a search for lower electronic states, 2 runs (84 to 87 atoms): 21 to 49 s each on 16 vCPUs (AMD EPYC).", "searches for saddles and their ends with a learned potential, and not DFT (87 atoms): 18 s on one shared H100.", "rev-vdW-DF2 force constants of an adsorbate by finite differences in our DFT code (87 atoms): 284 s on 16 vCPUs (AMD EPYC)."]}